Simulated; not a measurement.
{"series": "Ions by the loss of SiH3 from Al(SiH3)X, in the gas", "what_changes": "the ligand X", "about": "These values are gathered from the members' own records, and the series may have further members that aren't given here. A pair of members is compared in the methods that have both. The methods disagree on it if two put it in opposite orders, each by more than any stated margin, and it's otherwise too close to tell if one is within that margin. Signs are counted likewise. A percentage is null where the mean size is within the margin. Agreement between methods doesn't show that they're right.", "quantities": [{"quantity": "the threshold at 0 K of dissociative attachment, with the electron on what is lost, in eV", "methods_and_checks": ["A threshold is the least energy that an electron has to bring for the parts at rest, with no barrier or resonance calculated, and a negative one means that the step gives out energy. Single points in PySCF, in a triple-zeta basis with diffuse functions (quadruple zeta for CCSD(T)), on ωB97X-D3(BJ) structures, with a shared spin–orbit shift and, unless the value is vertical, zero-point energy. A member may never have been made. Each ion has the lowest form that any start reached. Other isomers weren't searched for, and may lie lower. Thresholds of attachment aren't checked against measurements."], "members": [{"member": "e⁻ + AlH(SiH3) → AlH + SiH3⁻ (X = H)", "ωB97M-V": -0.05, "PBE0-D3(BJ)": 0.36, "r²SCAN-D4": 0.46, "B2GP-PLYP-D3(BJ)": 0.31, "CCSD(T)": 0.12}, {"member": "e⁻ + AlMe(SiH3) → AlMe + SiH3⁻ (X = Me)", "ωB97M-V": -0.13, "PBE0-D3(BJ)": 0.28, "r²SCAN-D4": 0.36, "B2GP-PLYP-D3(BJ)": 0.22, "CCSD(T)": 0.02}, {"member": "e⁻ + Al(SiH3)2 → Al(SiH3) + SiH3⁻ (X = SiH3, silyl)", "ωB97M-V": 0.1, "PBE0-D3(BJ)": 0.5, "r²SCAN-D4": 0.6, "B2GP-PLYP-D3(BJ)": 0.44, "CCSD(T)": 0.25}, {"member": "e⁻ + Al(SiH3)Cl → AlCl + SiH3⁻ (X = Cl)", "ωB97M-V": -0.58, "PBE0-D3(BJ)": -0.15, "r²SCAN-D4": -0.07, "B2GP-PLYP-D3(BJ)": -0.21, "CCSD(T)": -0.39}], "agreement": {"margin": 0.05, "all methods": {"on_each_member's_sign": {"agree": 2, "disagree": 1, "too_close_to_tell": 1}, "on_each_pair's_order": {"agree": 6, "disagree": 0}}, "PBE0-D3(BJ) against ωB97M-V": {"on_each_member's_sign": {"agree": 2, "disagree": 1, "too_close_to_tell": 1}, "on_each_pair's_order": {"agree": 6, "disagree": 0}, "mean_difference": 0.412, "mean_absolute_difference_as_percent_of_the_mean_size": 191.9, "mean_absolute_difference_in_changes_between_members_as_percent_of_their_mean_size": 4.2}, "r²SCAN-D4 against ωB97M-V": {"on_each_member's_sign": {"agree": 2, "disagree": 1, "too_close_to_tell": 1}, "on_each_pair's_order": {"agree": 6, "disagree": 0}, "mean_difference": 0.502, "mean_absolute_difference_as_percent_of_the_mean_size": 233.7, "mean_absolute_difference_in_changes_between_members_as_percent_of_their_mean_size": 3.3}, "B2GP-PLYP-D3(BJ) against ωB97M-V": {"on_each_member's_sign": {"agree": 2, "disagree": 1, "too_close_to_tell": 1}, "on_each_pair's_order": {"agree": 6, "disagree": 0}, "mean_difference": 0.355, "mean_absolute_difference_as_percent_of_the_mean_size": 165.1, "mean_absolute_difference_in_changes_between_members_as_percent_of_their_mean_size": 4.7}, "CCSD(T) against ωB97M-V": {"on_each_member's_sign": {"agree": 2, "disagree": 0, "too_close_to_tell": 2}, "on_each_pair's_order": {"agree": 6, "disagree": 0}, "mean_difference": 0.165, "mean_absolute_difference_as_percent_of_the_mean_size": 76.7, "mean_absolute_difference_in_changes_between_members_as_percent_of_their_mean_size": 6.6}}}, {"quantity": "the threshold at 0 K of dissociative ionisation, in eV", "methods_and_checks": ["A threshold is the least energy that an electron has to bring for the parts at rest, with no barrier or resonance calculated, and a negative one means that the step gives out energy. Single points in PySCF, in a triple-zeta basis with diffuse functions (quadruple zeta for CCSD(T)), on ωB97X-D3(BJ) structures, with a shared spin–orbit shift and, unless the value is vertical, zero-point energy. A member may never have been made. Each ion has the lowest form that any start reached. Other isomers weren't searched for, and may lie lower. The check that follows covers only the members that are marked as within it. On 16 measured thresholds of dissociative ionisation (of halomethanes, three hydrides and three carbonyls), ωB97M-V is off by a mean of 0.25 eV (2.1%), which passes the limit of 3% that was set beforehand, as do its trends."], "members": [{"member": "e⁻ + AlH(SiH3) → AlH⁺ + SiH3 + 2 e⁻ (X = H)", "ωB97M-V": 9.59, "PBE0-D3(BJ)": 9.81, "r²SCAN-D4": 9.74, "B2GP-PLYP-D3(BJ)": 9.66, "CCSD(T)": 9.78}, {"member": "e⁻ + AlMe(SiH3) → AlMe⁺ + SiH3 + 2 e⁻ (X = Me)", "ωB97M-V": 9.06, "PBE0-D3(BJ)": 9.24, "r²SCAN-D4": 9.18, "B2GP-PLYP-D3(BJ)": 9.14, "CCSD(T)": 9.25}, {"member": "e⁻ + Al(SiH3)2 → Al(SiH3)⁺ + SiH3 + 2 e⁻ (X = SiH3, silyl)", "ωB97M-V": 8.88, "PBE0-D3(BJ)": 9.11, "r²SCAN-D4": 9.1, "B2GP-PLYP-D3(BJ)": 8.95, "CCSD(T)": 9.08}, {"member": "e⁻ + Al(SiH3)Cl → AlCl⁺ + SiH3 + 2 e⁻ (X = Cl)", "ωB97M-V": 10.16, "PBE0-D3(BJ)": 10.29, "r²SCAN-D4": 10.17, "B2GP-PLYP-D3(BJ)": 10.17, "CCSD(T)": 10.23}], "agreement": {"margin": 0.05, "all methods": {"on_each_member's_sign": {"agree": 4, "disagree": 0}, "on_each_pair's_order": {"agree": 6, "disagree": 0}}, "PBE0-D3(BJ) against ωB97M-V": {"on_each_member's_sign": {"agree": 4, "disagree": 0}, "on_each_pair's_order": {"agree": 6, "disagree": 0}, "mean_difference": 0.19, "mean_absolute_difference_as_percent_of_the_mean_size": 2.0, "mean_absolute_difference_in_changes_between_members_as_percent_of_their_mean_size": 7.8}, "r²SCAN-D4 against ωB97M-V": {"on_each_member's_sign": {"agree": 4, "disagree": 0}, "on_each_pair's_order": {"agree": 6, "disagree": 0}, "mean_difference": 0.125, "mean_absolute_difference_as_percent_of_the_mean_size": 1.3, "mean_absolute_difference_in_changes_between_members_as_percent_of_their_mean_size": 15.1}, "B2GP-PLYP-D3(BJ) against ωB97M-V": {"on_each_member's_sign": {"agree": 4, "disagree": 0}, "on_each_pair's_order": {"agree": 6, "disagree": 0}, "mean_difference": 0.0575, "mean_absolute_difference_as_percent_of_the_mean_size": 0.6, "mean_absolute_difference_in_changes_between_members_as_percent_of_their_mean_size": 4.8}, "CCSD(T) against ωB97M-V": {"on_each_member's_sign": {"agree": 4, "disagree": 0}, "on_each_pair's_order": {"agree": 6, "disagree": 0}, "mean_difference": 0.162, "mean_absolute_difference_as_percent_of_the_mean_size": 1.7, "mean_absolute_difference_in_changes_between_members_as_percent_of_their_mean_size": 8.9}}}, {"quantity": "the threshold at 0 K of dissociative attachment, with the electron on what remains, in eV", "methods_and_checks": ["A threshold is the least energy that an electron has to bring for the parts at rest, with no barrier or resonance calculated, and a negative one means that the step gives out energy. Single points in PySCF, in a triple-zeta basis with diffuse functions (quadruple zeta for CCSD(T)), on ωB97X-D3(BJ) structures, with a shared spin–orbit shift and, unless the value is vertical, zero-point energy. A member may never have been made. Each ion has the lowest form that any start reached. Other isomers weren't searched for, and may lie lower. Thresholds of attachment aren't checked against measurements."], "members": [{"member": "e⁻ + AlH(SiH3) → AlH⁻ + SiH3 (X = H)", "ωB97M-V": 1.34, "PBE0-D3(BJ)": 1.35, "r²SCAN-D4": 1.3, "B2GP-PLYP-D3(BJ)": 1.44, "CCSD(T)": 1.29}, {"member": "e⁻ + Al(SiH3)2 → Al(SiH3)⁻ + SiH3 (X = SiH3, silyl)", "ωB97M-V": 0.98, "PBE0-D3(BJ)": 0.99, "r²SCAN-D4": 0.93, "B2GP-PLYP-D3(BJ)": 1.06, "CCSD(T)": 0.92}, {"member": "e⁻ + Al(SiH3)Cl → AlCl⁻ + SiH3 (X = Cl)", "ωB97M-V": 0.86, "PBE0-D3(BJ)": 0.89, "r²SCAN-D4": 0.87, "B2GP-PLYP-D3(BJ)": 0.94, "CCSD(T)": 0.84}], "agreement": {"margin": 0.05, "all methods": {"on_each_member's_sign": {"agree": 3, "disagree": 0}, "on_each_pair's_order": {"agree": 3, "disagree": 0}}, "PBE0-D3(BJ) against ωB97M-V": {"on_each_member's_sign": {"agree": 3, "disagree": 0}, "on_each_pair's_order": {"agree": 3, "disagree": 0}, "mean_difference": 0.0167, "mean_absolute_difference_as_percent_of_the_mean_size": 1.6, "mean_absolute_difference_in_changes_between_members_as_percent_of_their_mean_size": 4.2}, "r²SCAN-D4 against ωB97M-V": {"on_each_member's_sign": {"agree": 3, "disagree": 0}, "on_each_pair's_order": {"agree": 3, "disagree": 0}, "mean_difference": -0.0267, "mean_absolute_difference_as_percent_of_the_mean_size": 3.1, "mean_absolute_difference_in_changes_between_members_as_percent_of_their_mean_size": 12.5}, "B2GP-PLYP-D3(BJ) against ωB97M-V": {"on_each_member's_sign": {"agree": 3, "disagree": 0}, "on_each_pair's_order": {"agree": 3, "disagree": 0}, "mean_difference": 0.0867, "mean_absolute_difference_as_percent_of_the_mean_size": 8.2, "mean_absolute_difference_in_changes_between_members_as_percent_of_their_mean_size": 4.2}, "CCSD(T) against ωB97M-V": {"on_each_member's_sign": {"agree": 3, "disagree": 0}, "on_each_pair's_order": {"agree": 3, "disagree": 0}, "mean_difference": -0.0433, "mean_absolute_difference_as_percent_of_the_mean_size": 4.1, "mean_absolute_difference_in_changes_between_members_as_percent_of_their_mean_size": 8.3}}}]}